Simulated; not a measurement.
{"formula": "BaTc2F11", "space_group": "I4/mcm", "property": "electric field gradients and quadrupole couplings", "method": {"name": "r²SCAN", "program": "dft", "known_error": "In our tests on 74 crystals, none a known magnet or with a U, 83 quadrupole couplings lay typically 10% from the measured ones, but small ones can be far off, and in four salts with nearly degenerate d orbitals Fe's Mössbauer splittings were mostly 1.6 to 3 times too large."}, "notes": ["The gradients are for atoms at rest. Vzz is the tensor's principal value of largest size. A coupling is the size of eQVzz/h, for the isotope's tabulated quadrupole moment Q (Stone, IAEA, INDC(NDS)-0833, 2021). A site's number counts its element's sites in the structure's order.", "The gradients are those of the magnetic state, whose order, uneven filling of the orbitals or slight distortion can give a site a gradient or an asymmetry that the structure's symmetry forbids. Where it makes a site's atoms differ, the largest is given. An NQR line leaves out the hyperfine field of that order, which would split it.", "The remaining notes are on the crystal's structure and ground state.", "r²SCAN can choose the wrong magnetic order, or give one to a crystal that really has none."], "caution": "The crystal's structure or ground state is in some doubt; see the notes after the results.", "structure": {"cell": {"a": 9.171, "c": 11.299}, "sites": [["Ba", "4a", 0, 0, 0.25], ["Tc", "8h", 0.1549, 0.6549, 0], ["F", "4d", 0, 0.5, 0], ["F", "8h", 0.2955, 0.7955, 0], ["F", "32m", 0.0523, 0.2402, 0.3802]], "relaxed_in": "r²SCAN", "starting_structure": "a calculated one from the Alexandria database"}, "values": {"sites": {"Ba": {"Vzz_1e21_V_per_m2": 3.87, "asymmetry": 0.06, "Vzz_axis": "along c", "isotope": "137Ba", "quadrupole_coupling_size_MHz": 22.1, "highest_NQR_line_MHz": 11.0}, "Tc": {"Vzz_1e21_V_per_m2": -12.2, "asymmetry": 0.76, "isotope": "99Tc", "quadrupole_coupling_size_MHz": 37.9, "highest_NQR_line_MHz": 6.01}, "F1": {"Vzz_1e21_V_per_m2": 13.7, "asymmetry": 0.59}, "F2": {"Vzz_1e21_V_per_m2": 12.5, "asymmetry": 0.43}, "F3": {"Vzz_1e21_V_per_m2": 11.2, "asymmetry": 0.23}}}, "ground_state": {"method": "r²SCAN", "program": "dft", "energy_above_hull_meV_per_atom": 17, "magnetic_order": "antiferromagnetic"}, "notes_on_the_results": {"notes": ["The remaining notes are on the crystal's structure and ground state.", "In its magnetic order, a distortion shifts atoms by up to 0.01 Å, which is averaged out in the structure that is given.", "Without a U, the gap in r²SCAN of a compound with moments on an open d shell can be several times too narrow."]}, "run_times": {"this_property": ["r²SCAN single point with electric field gradients (56 atoms, 48 k-points, spin-polarised): 2.5 min on 16 vCPUs (Intel Xeon)."]}}